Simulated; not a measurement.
{"formula": "Ca2LaRuO6", "space_group": "Pc", "property": "effective masses", "method": {"name": "r²SCAN without spin–orbit coupling or phonons, as the bare bands' conductivity masses, averaged over each edge's carriers at 300 K", "program": "The DFT code and BoltzTraP2 26.3.1", "known_error": "We have no test on magnets or on bands as narrow as its electrons' and holes', whose masses depend strongly on the functional, and whose real carriers often hop as small polarons."}, "notes": ["A carrier's mass is the harmonic mean over directions.", "The distance to the next band is the least at one k-point, among the states within 0.1 eV of the edge.", "The moments are held in their order, which a real crystal may have lost at 300 K. Another order, even of nearly the same energy, can halve or double a heavy mass.", "The remaining notes are on the crystal's structure and ground state.", "r²SCAN can choose the wrong magnetic order, or give one to a crystal that really has none."], "caution": "Some of these results are doubtful; see the notes after them.", "values": {"electron_mass_mₑ": 8.5, "electron_masses_by_direction_mₑ": {"at 4° from a": 6.5, "along b": 6.9, "at 4° from the normal to the ab plane": 20}, "electron_density_of_states_mass_mₑ": 10, "effective_density_of_conduction_states_at_300_K_per_cm3": 7.9e+20, "distance_to_the_next_conduction_band_of_its_spin_eV": 0.0, "hole_mass_mₑ": 16, "hole_masses_by_direction_mₑ": {"at 3° from c": 14, "along b": 14, "at 3° from the normal to the bc plane": 25}, "hole_density_of_states_mass_mₑ": 13, "effective_density_of_valence_states_at_300_K_per_cm3": 1.2e+21, "distance_to_the_next_valence_band_of_its_spin_eV": 0.0}, "structure": {"cell": {"a": 5.603, "b": 5.854, "c": 9.805, "beta": 124.66}, "sites": [["Ca", "2a", 0, 0.1905, 0], ["Ca", "2a", 0.2649, 0.2467, 0.7475], ["La", "2a", 0.5256, 0.305, 0.4938], ["Ru", "2a", 0.7631, 0.2497, 0.2453], ["O", "2a", 0.0978, 0.2018, 0.4751], ["O", "2a", 0.423, 0.2932, 0.0181], ["O", "2a", 0.5323, 0.0679, 0.2967], ["O", "2a", 0.6549, 0.4703, 0.8099], ["O", "2a", 0.8767, 0.0264, 0.6816], ["O", "2a", 0.9968, 0.4298, 0.1947]], "relaxed_in": "r²SCAN", "starting_structure": "a calculated one from the Materials Project"}, "ground_state": {"method": "r²SCAN", "program": "dft", "energy_above_hull_meV_per_atom": 0, "magnetic_order": "antiferromagnetic"}, "notes_on_the_results": {"notes": ["The gap of these bands, 1.54 eV, is well under HSE06's, 2.85, so their edges may be other states than the real ones, or have other shapes.", "The magnetic cell is twice as large as the crystal's primitive cell. That folds the bands, so the next band can be the same one, brought from another wavevector.", "The remaining notes are on the crystal's structure and ground state.", "Without a U, the gap in r²SCAN of a compound with moments on an open d shell can be several times too narrow.", "The ground state leaves out spin–orbit coupling, which is strong on Ru, and can change or remove the moments, and with them the order and any gap."]}, "run_times": {"this_property": ["r²SCAN single point with band energies, 8 runs (40 atoms, 96 k-points, spin-polarised): from 59 s (bands at 1 k-point) to 9.2 min (bands at 160 k-points) on 16 vCPUs (AMD EPYC), summing to 33 min.", "BoltzTraP2, band interpolation and Boltzmann transport (40 atoms, 24 bands, 277 irreducible k-points): 10 s on 4 vCPUs (AMD EPYC).", "Together these used 8.8 vCPU-hours."]}}